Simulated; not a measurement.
{"formula": "CsRb3Zn2H8", "space_group": "P-3m1", "property": "relaxed structure and formation energy", "method": {"name": "r²SCAN", "program": "dft", "known_error": "On compounds other than oxides and halides in our tests, it missed measured formation enthalpies by 0.06 eV per atom and volumes by 1.6% on average. Its competing phases and elements may have used any of our builds. Put on one zero, their energies agreed within 0.13 meV per atom in nine of ten, but about one magnetic run in fifty ended in another state."}, "notes": ["A learned potential took the relaxation's first steps, and DFT finished it. No distortion of lower symmetry was looked for, except any that an order of spins or orbitals brings, so the crystal may be unstable against one.", "The hull is built from a list of measured and predicted phases of these elements, in the same method. Most of those were relaxed by a learned potential and then loosely by DFT, which in a few left the potential's cell as it was.", "The formation energy leaves out zero-point energy, which matters with so much hydrogen.", "A label such as Rb1 counts that element's sites, in the structure's order.", "The formation energy is relative to bcc Cs, bcc Rb, hcp Zn and H₂ molecules.", "Our list of phases has no other structure of this formula, so none was compared.", "The gap in r²SCAN is typically 20 to 30% too narrow, by our tests."], "structure": {"cell": {"a": 5.943, "c": 9.827}, "sites": [["Cs", "1a", 0, 0, 0], ["Rb", "1b", 0, 0, 0.5], ["Rb", "2d", "1/3", "2/3", 0.2752], ["Zn", "2d", "1/3", "2/3", 0.7122], ["H", "2d", "1/3", "2/3", 0.5463], ["H", "6i", 0.1819, 0.8181, 0.7645]], "relaxed_in": "r²SCAN", "before_relaxation": {"source": "a calculated one from the Alexandria database", "space_group": "P-3m1", "cell": {"a": 5.987, "c": 9.711}, "sites": [["Cs", "1a", 0, 0, 0], ["Rb", "1b", 0, 0, 0.5], ["Rb", "2d", "1/3", "2/3", 0.2698], ["Zn", "2d", "1/3", "2/3", 0.7133], ["H", "2d", "1/3", "2/3", 0.5432], ["H", "6i", 0.181, 0.819, 0.7661]]}}, "values": {"formation_energy_eV_per_atom": -0.278, "energy_above_hull_meV_per_atom": 52, "cohesive_energy_eV_per_atom": 2.03, "band_gap_eV": 3.35, "gap_is_direct": true, "least_direct_gap_eV": 3.35, "density_g_per_cm3": 2.92, "volume_Å3_per_atom": 21.47, "magnetic_order": "none", "dimensions_of_bonding": 3, "is_polar": false, "nearest_neighbours_Å": {"Zn–H": 1.63, "Rb–H": 2.66, "Cs–H": 2.98}, "neighbours": {"Cs": "6 H at 2.98 Å", "Rb1": "12 H (6 at 3.20 and 6 at 3.46 Å)", "Rb2": "7 H (1 at 2.66 and 6 at 3.00 Å)", "Zn": "4 H (1 at 1.63 and 3 at 1.64 Å) [ZnH₄ tetrahedron]", "H1": "1 Zn at 1.63 Å and 4 Rb (1 at 2.66 and 3 at 3.46 Å)", "H2": "1 Zn at 1.64 Å, 1 Cs at 2.98 Å and 3 Rb (2 at 3.00 and 1 at 3.20 Å)"}, "shortest_distances_of_other_pairs_Å": {"Rb–Zn": 3.43}, "lowest_mixture_of_other_formulas": [{"formula": "Rb2ZnH4", "space_group": "Pnma", "share_of_atoms": 0.75, "formation_energy_eV_per_atom": -0.325, "structure_is_from": "the Materials Project"}, {"formula": "Cs2ZnH4", "space_group": "Pnma", "share_of_atoms": 0.25, "formation_energy_eV_per_atom": -0.343, "structure_is_from": "the Materials Project"}], "energy_above_that_mixture_meV_per_atom": 52}, "notes_on_the_results": {"notes": ["No moments survive from a start with parallel spins.", "The band gap is direct, at Γ."]}, "run_times": {"relaxation_and_ground_state": ["The learned potential PET-MAD, first guess at the structure, which DFT may not use (14 atoms): 16 s on 4 vCPUs (AMD EPYC).", "r²SCAN single point, 2 runs (14 atoms): 6 s (36 k-points, spin-polarised) and 24 s (196 k-points) on 4 vCPUs (Intel Xeon).", "r²SCAN relaxation (14 atoms, 36 k-points, 6 steps): 8 s on 4 vCPUs (Intel Xeon).", "r²SCAN single point with band energies, 2 runs (14 atoms, 36 k-points): 8 s (bands at 3 k-points) and 9 s (bands at 46 k-points) on 4 vCPUs (Intel Xeon).", "Together these used 4.7 vCPU-minutes."]}}